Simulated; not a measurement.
{"formula": "Sc3Ti2TaN6", "space_group": "C2/m", "property": "orbital make-up of the electronic states", "method": {"name": "r²SCAN, with Löwdin's projections of the states", "program": "our DFT code", "known_error": "In our tests on 61 crystals, our DFT code and VASP agreed within 0.05 eV on a centre and 1 point on a share nine times in ten, but another choice of orbitals often changes a share by 10 to 60% of itself, and typically moves a centre by 0.1 eV, or by 0.3 for an early metal's d and 0.7 for a metal's p."}, "notes": ["Our DFT code projects the states on free atoms' orbitals, made orthogonal by Löwdin's method, and our own script averages over energy, so counts and shares are approximate.", "A shell's centre is the mean energy of the middle 80% of its filled states, over all its element's atoms, and its marks are the means around their 10% and 90% points. Its count includes its share of the bonds, so a formally empty shell has one too.", "What a shell has below the lowest energy that is counted, as in the 2s bands of N, O and F, is left out, so its count can be short.", "Energies are from the Fermi level, and states are counted down to −12 eV. A shell may have gaps between its marks, so its centre is a mean and needn't be a level. Weight in a distant band can pull a mark far out, and the centre too.", "Densities of states are of both spins, and are converged to about 5%, except beside narrow peaks and in dips. Those at the Fermi level are averaged over about 0.1 eV, so beside a steep edge they take in its tail.", "The rest of the states lies in shells that aren't named, such as most elements' outer s, or in no orbital, as between the atoms. Most metals' empty p shells aren't projected on, so their neighbours' counts and shares take in part of that weight.", "The d shell of Sc is wide enough to take in part of the neighbours' states, so its weight in the filled states and at the Fermi level can be too high.", "These states are calculated without spin–orbit coupling, which would split Ta 5d."], "structure": {"cell": {"a": 5.343, "b": 9.257, "c": 5.393, "beta": 109.27}, "sites": [["Sc", "2a", 0, 0, 0], ["Sc", "4g", 0, 0.3317, 0], ["Ti", "4h", 0, 0.167, 0.5], ["Ta", "2d", 0, 0.5, 0.5], ["N", "4i", 0.2462, 0, 0.7386], ["N", "8j", 0.2462, 0.3332, 0.7382]], "relaxed_in": "r²SCAN", "starting_structure": "a calculated one from the Alexandria database"}, "values": {"filled_shells": {"Sc 3d": {"electrons_per_atom": 1.6, "centre_eV": -4.28, "lower_mark_eV": -6.6, "upper_mark_eV": -0.7}, "Ti 3d": {"electrons_per_atom": 2.4, "centre_eV": -3.81, "lower_mark_eV": -6.4, "upper_mark_eV": -0.3}, "Ta 5d": {"electrons_per_atom": 3.0, "centre_eV": -4.93, "lower_mark_eV": -7.0, "upper_mark_eV": -0.6}, "N 2p": {"electrons_per_atom": 4.2, "centre_eV": -5.09, "lower_mark_eV": -6.8, "upper_mark_eV": -3.5}}, "states_at_the_fermi_level_per_eV_per_atom": 0.33, "mean_states_per_eV_per_atom_in_ranges_from_the_fermi_level": {"−1.5 to 0 eV": 0.19, "−0.3 to 0 eV": 0.31, "0 to 0.3 eV": 0.37, "0 to 1.5 eV": 0.43}, "shares_at_the_fermi_level_percent": {"Ti 3d": 48, "Sc 3d": 19, "Ta 5d": 16, "N 2p": 14, "the rest": 2}, "states_at_the_fermi_level_per_eV_per_atom_of_its_element": {"Sc 3d": 0.25, "Ti 3d": 0.96, "Ta 5d": 0.65, "N 2p": 0.093}}, "ground_state": {"method": "r²SCAN", "program": "our DFT code", "energy_above_hull_meV_per_atom": 35, "magnetic_order": "none"}, "notes_on_the_results": {"notes": ["Within 1.5 eV of the Fermi level the density of states, per eV and atom and averaged over about 0.1 eV, is highest (0.56) at +1.30 eV. Within 1.5 eV of the Fermi level it is lowest (0.084) at the lower end of that range."]}, "run_times": {"this_property": ["Our DFT code, r²SCAN single point with density of states (12 atoms, 448 k-points, 2,925-point k-mesh for the density of states): 42 s on 16 vCPUs (AMD EPYC)."]}}